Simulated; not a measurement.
{"formula": "PaTiCl6", "space_group": "C2/m", "property": "refractive index and optical absorption", "method": {"name": "r²SCAN+U+rVV10 by independent particles, moved to HSE06's gap, without excitons, local fields, phonons or spin–orbit coupling", "program": "dft", "known_error": "We have no test on magnets, and in our tests on 54 other crystals with direct gaps over 1.2 eV, it missed the refractive index measured below the gap by 3% on average."}, "notes": ["Spin–orbit coupling, which is left out, splits a partly filled f shell, and may change the gap and this spectrum markedly.", "HSE06 can hold up moments and open a false gap in a compound that is really a metal, as many with one d electron or a mixed valence are.", "The onsets share the error of HSE06's gap. We have no test on such magnets, and in our tests on four magnetic dioxides of actinides HSE06 missed the measured gap by 0.3 eV on average.", "Coordinates of k are in the reciprocal axes of the conventional cell.", "The remaining notes are on the crystal's structure and ground state.", "Few compounds of Pa have been made, so a missing competing phase is likelier than usual.", "A partly filled 5f shell has several states in r²SCAN, and a calculation can end in one that is up to 0.1 eV per atom above the lowest, with another gap and another ranking of the magnetic orders.", "r²SCAN puts the filled 5f levels of protactinium too high and the empty ones too low, so the real gap may be much wider than r²SCAN's, as it was by 1.5 to 2 eV in our tests of three dioxides.", "With spin–orbit coupling a gap in r²SCAN+U+rVV10 is usually too narrow, so it needn't be nearer the real one than the gap without.", "r²SCAN+U+rVV10 can choose the wrong magnetic order, or give one to a crystal that really has none."], "caution": "Some of these results are doubtful; see the notes after them.", "values": {"refractive_index_at_long_wavelengths": 1.9, "electronic_permittivity": 3.6, "refractive_index_at_589_nm": 1.99, "refractive_index_at_589_nm_by_polarisation": {"along b": 1.85, "at 36° from c": 1.98, "at 53° from a": 2.14}, "birefringence_at_long_wavelengths": 0.18, "birefringence_at_589_nm": 0.294, "abbe_number": null, "onset_of_direct_absorption_at_1_per_μm_eV": 2.78, "onset_above_band_gap_eV": 0.53, "onset_of_direct_absorption_at_10_per_μm_eV": 2.9, "direct_absorption_at_589_nm_per_μm": 0, "efficiency_of_an_ideal_solar_cell_0.5_μm_thick_by_direct_absorption_percent": 7.0}, "structure": {"cell": {"a": 6.427, "b": 11.002, "c": 6.419, "beta": 107.82}, "sites": [["Pa", "2a", 0, 0, 0], ["Ti", "2d", 0, 0.5, 0.5], ["Cl", "4i", 0.2527, 0, 0.7426], ["Cl", "8j", 0.237, 0.3376, 0.741]], "relaxed_in": "r²SCAN+U+rVV10 (U = 1.4 eV on Ti)", "starting_structure": "a calculated one from the Alexandria database"}, "ground_state": {"method": "r²SCAN+U+rVV10", "program": "dft", "energy_above_hull_meV_per_atom": 33, "magnetic_order": "ferromagnetic", "kind_of_order_is_decided_in_this_method": false}, "notes_on_the_results": {"notes": ["Every transition is moved up by 1.21 eV, which makes the least direct gap 2.34 eV, as in HSE06. The band gap in HSE06 is 2.25 eV, and without phonons nothing is absorbed between the two.", "The transition across r²SCAN+U+rVV10's least direct gap, at the zone-boundary point k = (0, 0, 0.5), is forbidden or nearly so: its Kane energy 2|p|²/m is under 0.01 eV. No transition at that point up to 3.0 eV higher has a mean Kane energy of 1 eV.", "Direct absorption that is under 1 per μm, but can still matter in a thick piece, begins at the least direct gap of 2.34 eV.", "Some polarisation reaches 1 per μm at 2.56 eV, but from 2.61 to 2.77 eV none does, and only at 2.88 eV do they all. The first polarisation lies at 24° from c and the last along b, 90° apart. In between, the strongest absorption falls back to 0.14 per μm, at 2.67 eV.", "Up to 9 eV, the mean ε₂, smoothed by 0.1 eV, has peaks of 3.1 at 3.0 eV, 1.4 at 4.5 eV and 4.6 at 7.9 eV.", "The mean index rises by 0.1462 from 656 to 486 nm, for an Abbe number of 6.8, which doesn't count, since the crystal absorbs at or near those wavelengths.", "Sunlight (AM1.5G) offers 9.7 mA/cm² above the band gap of 2.25 eV, of which a film 500 nm thick on a mirror, with no reflection at its front, absorbs 3.9 by direct transitions. With only the radiative loss of a perfect absorber with that gap, a film's efficiency would be 7.0%. That is as uncertain as the absorption near the edge.", "The shift exceeds the gap that it corrects, so the strength of the absorption near the edge is uncertain. Where that absorption is strong, the index is uncertain too, even at long wavelengths. In a magnet one shift for all transitions is crude, and those within an ion's own shell, which colour many such crystals, are missing. Local fields would lower the index and the absorption most for light polarised perpendicular to its layers. In our tests on four layered semiconductors, that index less the one within the layers was 0.2 to 0.6 too high, so a large birefringence may be half the real one, and a small one many times too small or of the wrong sign. With Pa, spin–orbit coupling could lower the edge by anything from almost nothing to about 1.2 eV, and no value from this spectrum is corrected for that. If p, d or f levels of Pa form a band edge, spin–orbit coupling mixes them, which can brighten a weak or forbidden transition, though not one that parity forbids, and can shrink the spread between polarisations. r²SCAN+U+rVV10 misplaces the f levels of Pa, so the transitions from or to them are unreliable.", "A weaker band lies below the main absorption, and the onset at 1 per μm may be either's.", "The remaining notes are on the crystal's structure and ground state.", "The ground state's moments on protactinium are the spins alone, without the orbital moments that spin–orbit coupling brings. The real moments on protactinium, and their order, may be quite different, or they may vanish.", "The magnetic order is undecided, since the lowest states are too close to rank with confidence."]}, "run_times": {"this_property": ["HSE06 single point with band energies, 2 runs (8 atoms, 36 k-points, bands at 5 k-points, spin-polarised): 82 s to 2.5 min each on 16 vCPUs.", "PBEsol+U single point, 2 runs (8 atoms, 18 k-points, spin-polarised): 8 to 10 s each on 4 vCPUs (Intel Xeon).", "PBEsol+U search for the lowest filling of the orbitals (8 atoms, 18 k-points, spin-polarised, light settings): 20 s on 4 vCPUs (Intel Xeon).", "r²SCAN+U+rVV10 single point with independent-particle optics, 2 runs (8 atoms, 192 k-points, spin-polarised): 61 s (1 k-point for the optics, 30 empty bands) and 3.8 min (57 empty bands, k·p interpolation between the k-points) on 16 vCPUs.", "Together these used 2.4 vCPU-hours."]}}